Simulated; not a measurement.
{"formula": "RbZnIBr2", "space_group": "P2_1/m", "property": "electric field gradients and quadrupole couplings", "method": {"name": "r²SCAN+rVV10", "program": "our DFT code", "known_error": "In our tests on 74 crystals, 83 quadrupole couplings of various elements lay typically 10% from the measured ones, and within 25% four times in five, though small ones can be far off."}, "notes": ["The gradients are for atoms at rest. Vzz is the tensor's principal value of largest size. A coupling is the size of eQVzz/h, for the isotope's tabulated quadrupole moment Q (Stone, IAEA, INDC(NDS)-0833, 2021). A site's number counts its element's sites in the structure's order.", "Spin–orbit coupling is left out, which can move the gradients at and beside I. In our tests it moved some heavy elements' by next to nothing, and Bi's in Bi₂Se₃ by over half.", "The remaining notes are on the crystal's structure and ground state.", "The gap of a halide in r²SCAN+rVV10 is typically 25 to 35% too narrow, by our tests.", "With spin–orbit coupling a gap in r²SCAN+rVV10 is usually too narrow, so it needn't be nearer the real one than the gap without."], "structure": {"cell": {"a": 7.85, "b": 6.133, "c": 7.783, "beta": 102.48}, "sites": [["Rb", "2e", 0.1939, 0.25, 0.3002], ["Zn", "2e", 0.4256, 0.25, 0.8434], ["I", "2e", 0.0933, 0.25, 0.7674], ["Br", "2e", 0.5749, 0.25, 0.1422], ["Br", "2e", 0.5953, 0.25, 0.6308]], "relaxed_in": "r²SCAN+rVV10", "starting_structure": "a calculated one from the Alexandria database"}, "values": {"sites": {"Rb": {"Vzz_1e21_V_per_m2": 2.27, "asymmetry": 0.21, "isotope": "87Rb", "quadrupole_coupling_size_MHz": 7.34, "highest_NQR_line_MHz": 3.7}, "Zn": {"Vzz_1e21_V_per_m2": 10.5, "asymmetry": 0.13, "isotope": "67Zn", "quadrupole_coupling_size_MHz": 30.9, "highest_NQR_line_MHz": 9.25}, "I": {"Vzz_1e21_V_per_m2": 36.7, "asymmetry": 0.2, "isotope": "127I", "quadrupole_coupling_size_MHz": 610, "highest_NQR_line_MHz": 182}, "Br1": {"Vzz_1e21_V_per_m2": 20.5, "asymmetry": 0.75, "Vzz_axis": "towards a neighbouring Zn", "isotope": "79Br", "quadrupole_coupling_size_MHz": 153, "highest_NQR_line_MHz": 83.4}, "Br2": {"Vzz_1e21_V_per_m2": 27.4, "asymmetry": 0.03, "Vzz_axis": "towards a neighbouring Zn", "isotope": "79Br", "quadrupole_coupling_size_MHz": 204, "highest_NQR_line_MHz": 102}}}, "ground_state": {"method": "r²SCAN+rVV10", "program": "our DFT code", "energy_above_hull_meV_per_atom": 43, "magnetic_order": "none"}, "repeats": [{"of": "a calculation of field gradients", "report": ["Electric field gradients at Br, by VASP in r²SCAN+rVV10, for the crystal at rest. Vzz is the tensor's principal value of largest size, in 10²¹ V/m², and η its asymmetry. C_Q is the size of eQVzz/h, for ⁷⁹Br, which has spin 3/2 and Q = +308.7 mb. Every atom is held where it was in our DFT code's calculation of the field gradients.", "Br1: Vzz = +20.2 towards a neighbouring Zn and η = 0.75, so ⁷⁹Br has C_Q = 151 MHz and its NQR line at 82.3 MHz.", "Br2: Vzz = +27.0 towards a neighbouring Zn and η = 0.03, so ⁷⁹Br has C_Q = 202 MHz and its NQR line at 101 MHz.", "Of these sites Br2 counts, since its gradient is the largest.", "Vzz at other sites: Rb +2.37, Zn +10.5, I +35.4.", "Spin–orbit coupling is left out, which can move the gradients at and beside I.", "In our tests in r²SCAN, gradients of over 10²¹ V/m² differed between the two codes by 2.5% in the median, and by 14% or more at one site in ten.", "The number of sites follows from the structure, which the repeat holds, so it isn't checked."]}], "notes_on_the_results": {"notes": ["By Löwdin's projections, Br1's p orbital along the axis of Vzz holds 1.77 electrons, and the two across it 1.94 each on average; Br2's p orbital along the axis of Vzz holds 1.76 electrons, and the two across it 1.95 each on average. These counts move charge from anions to cations, so they compare only between sites with like neighbours, and to about 0.03 electron. In our tests an imbalance of under 0.2 electron followed the gradient poorly."]}, "run_times": {"this_property": ["Our DFT code, r²SCAN+rVV10 single point with electric field gradients (10 atoms, 96 k-points): 29 s on 4 vCPUs (Intel Xeon).", "Our DFT code, r²SCAN+rVV10 single point (10 atoms, 96 k-points): 43 s on 4 vCPUs (Intel Xeon).", "Together these used 4.8 vCPU-minutes."]}}